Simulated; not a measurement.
{"formula": "RhPt3Sn", "space_group": "Cmcm", "property": "plasma frequency and Fermi velocity", "method": {"name": "r²SCAN", "program": "The DFT code and BoltzTraP2 26.3.1", "known_error": "In our tests on 28 metals, its plasma frequencies missed the measured ones by 13% in the median and were mostly too high, most of all in the magnets Fe and FeSn, at 1.7 and 2.6 times the measured."}, "notes": ["BoltzTraP2 interpolated the bands from 1551 irreducible k-points. The sums over the Fermi surface are at 300 K, without spin–orbit coupling. The plasma frequency is Drude's, unscreened. All electrons are taken to have one mean free path λ, which isn't calculated. Correlations that make electrons heavier are left out.", "These are the figures of the magnetic order that is given, and can change much with that order.", "The remaining notes are on the crystal's structure and ground state.", "The magnetic orders were compared without spin–orbit coupling, which is strong on Rh, and can change which is lowest."], "caution": "The crystal's structure or ground state is in some doubt; see the notes after the results.", "structure": {"cell": {"a": 3.993, "b": 19.868, "c": 3.98}, "sites": [["Rh", "4c", 0, 0.1506, 0.25], ["Pt", "4c", 0, 0.5518, 0.25], ["Pt", "4c", 0, 0.7494, 0.25], ["Pt", "4c", 0, 0.9507, 0.25], ["Sn", "4c", 0, 0.3517, 0.25]], "relaxed_in": "r²SCAN", "starting_structure": "a calculated one from the Alexandria database"}, "values": {"plasma_frequency_eV": 3.69, "rms_fermi_velocity_1e5_m_per_s": 3.28, "resistivity_times_mean_free_path_1e-16_ohm_m2": 13.5, "lowest_plasma_frequency_eV": 2.69, "highest_plasma_frequency_eV": 4.23, "resistivity_times_mean_free_path_along_best_axis_1e-16_ohm_m2": 10.4, "resistivity_times_mean_free_path_along_worst_axis_1e-16_ohm_m2": 26.0, "spin_polarisation_of_current_percent": 8}, "ground_state": {"method": "r²SCAN", "program": "dft", "energy_above_hull_meV_per_atom": 70, "magnetic_order": "ferromagnetic"}, "notes_on_the_results": {"notes": ["The plasma frequency is 4.23 eV along a, 3.96 along c and 2.69 along b, with a root mean square of 3.69.", "The resistivity times λ is 10.4 × 10⁻¹⁶ Ω m² along a, 11.3 along c and 26.0 along b, with a harmonic mean of 13.5.", "The mean plasma frequency is 2.71 eV for the majority spin and 2.51 eV for the minority spin, which add in squares. In these sums the two spins have 0.37 and 0.39 states per eV and atom, with root-mean-square velocities of 3.45 and 3.12 × 10⁵ m/s. With one relaxation time, the current's spin polarisation is 8%, in favour of the majority spin.", "The remaining notes are on the crystal's structure and ground state.", "DFT often gives a metal weak moments that the real one lacks, so this one's may not be real.", "Spin–orbit coupling takes the ground state's largest spin moment from 0.36 to 0.23 μB."]}, "run_times": {"this_property": ["r²SCAN single point with band energies, 10 runs (10 atoms, 560 k-points, spin-polarised): from 13 s (bands at 96 k-points) to 48 s (bands at 320 k-points) on 16 vCPUs, summing to 5.1 min.", "BoltzTraP2, band interpolation and Boltzmann transport, 4 runs (10 atoms, 16 bands): from 11 s (96 irreducible k-points) to 23 s (1,551 irreducible k-points) on 4 vCPUs (AMD EPYC), summing to 56 s.", "Together these used 86 vCPU-minutes."]}}